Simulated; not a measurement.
{"formula": "Ti5P3", "space_group": "Pnma", "property": "relaxed structure and formation energy", "method": {"name": "r²SCAN", "program": "dft", "known_error": "On compounds other than oxides and halides in our tests, it missed measured formation enthalpies by 0.06 eV per atom and volumes by 1.6% on average. Its competing phases and elements may have used any of our builds. Put on one zero, their energies agreed within 0.13 meV per atom in nine of ten, but about one magnetic run in fifty ended in another state."}, "notes": ["A learned potential took the relaxation's first steps, and DFT finished it. No distortion of lower symmetry was looked for, except any that an order of spins or orbitals brings, so the crystal may be unstable against one.", "The hull is built from a list of measured and predicted phases of these elements, in the same method. Most of those were relaxed by a learned potential and then loosely by DFT, which in a few left the potential's cell as it was.", "In our tests the cohesive energies of 22 transition metals missed by 0.4 eV per atom on average, and a compound carries its elements' errors in proportion.", "The states at the Fermi level are averaged over about 0.1 eV.", "A label such as Ti1 counts that element's sites, in the structure's order.", "The formation energy is relative to ω-Ti (lower in r²SCAN than its usual form) and black P (measured enthalpies usually start from red P or else from white P, which lies higher)."], "caution": "Some of these results are doubtful; see the notes after them.", "values": {"formation_energy_eV_per_atom": -1.218, "energy_above_hull_meV_per_atom": 22, "cohesive_energy_eV_per_atom": 5.42, "band_gap_eV": 0.0, "states_at_fermi_level_per_eV_per_atom": 0.56, "unenhanced_sommerfeld_coefficient_mJ_per_K2_per_mol_of_atoms": 1.31, "density_g_per_cm3": 4.7, "volume_Å3_per_atom": 14.66, "magnetic_order": "none", "dimensions_of_bonding": 3, "is_polar": false, "nearest_neighbours_Å": {"Ti–P": 2.37}, "neighbours": {"Ti1": "5 P (3 at 2.55 and 2 at 2.57 Å) and 8 Ti at 2.75 to 3.22 Å", "Ti2": "5 P (1 at 2.38, 2 at 2.58 and 2 at 2.64 Å) and 10 Ti at 2.83 to 3.39 Å", "Ti3": "6 P (5 at 2.37 to 2.65 and 1 at 3.09 Å) and 8 Ti at 2.82 to 3.39 Å [TiP₆ octahedron, uneven bonds, angles 77 to 105°]", "Ti4": "5 P at 2.38 to 2.86 Å and 9 Ti at 2.75 to 3.37 Å", "P1": "8 Ti (7 at 2.37 to 2.55 and 1 at 3.09 Å)", "P2": "9 Ti at 2.52 to 2.86 Å"}, "lowest_mixture_of_other_formulas": [{"formula": "Ti7P4", "space_group": "C2/m", "share_of_atoms": 0.688, "formation_energy_eV_per_atom": -1.225, "structure_is_from": "the Materials Project"}, {"formula": "Ti3P2", "space_group": "Pnma", "share_of_atoms": 0.312, "formation_energy_eV_per_atom": -1.274, "structure_is_by_analogy": true}], "energy_above_that_mixture_meV_per_atom": 22}, "measured": ["Measured on Ti5P3 (P63/mcm): density 4.82 g/cm³ (X-ray).", "Measured on Ti5P3 (P63/mcm): density 4.69 g/cm³ (crystal or theoretical maximum density)."], "structure": {"cell": {"a": 9.77, "b": 7.402, "c": 6.489}, "sites": [["Ti", "4c", -0.0001, 0.25, 0.0301], ["Ti", "4c", 0.2074, 0.25, 0.645], ["Ti", "4c", 0.2764, 0.25, 0.1567], ["Ti", "8d", 0.0729, 0.5451, 0.3059], ["P", "4c", 0.0137, 0.25, 0.4229], ["P", "8d", 0.1738, 0.0091, 0.9287]], "relaxed_in": "r²SCAN", "before_relaxation": {"source": "a calculated one from the Materials Project", "space_group": "Pnma", "cell": {"a": 9.78, "b": 7.403, "c": 6.49}, "sites": [["Ti", "4c", 0.0001, 0.25, 0.0302], ["Ti", "4c", 0.2076, 0.25, 0.6446], ["Ti", "4c", 0.2766, 0.25, 0.1559], ["Ti", "8d", 0.0729, 0.5451, 0.3054], ["P", "4c", 0.0135, 0.25, 0.4235], ["P", "8d", 0.1739, 0.0091, 0.9282]]}}, "notes_on_the_results": {"notes": ["Through its 5 to 6 P, each Ti shares faces with 1 to 5 Ti, edges with 6 to 11 Ti, and corners with 14 to 17 Ti (Ti–P–Ti 76 to 155°).", "Learned potentials relaxed some other structures of this formula and put them higher, and DFT didn't calculate them, so one may still be lower. The nearest is in space group P6_3/mcm, and is estimated to lie about 15 meV per atom higher.", "The relaxed crystal is itself among the listed phases, one from the Materials Project, and the Materials Project or the COD lists a sample in its space group.", "No lower state came from starting with parallel or opposed spins."]}, "run_times": {"relaxation_and_ground_state": ["The learned potential PET-MAD, first guess at the structure, which DFT may not use (32 atoms): 13 s on 4 vCPUs (Intel Xeon).", "r²SCAN single point (32 atoms, 24 k-points, spin-polarised): 64 s on 4 vCPUs (AMD EPYC).", "r²SCAN single point, 16 runs: from 10 s (32 atoms, 72 k-points, light settings) to 2.1 min (64 atoms, 36 k-points, spin-polarised, light settings) on 16 vCPUs, summing to 9.0 min.", "r²SCAN relaxation (32 atoms, 90 k-points, 6 steps): 44 s on 16 vCPUs (AMD EPYC).", "r²SCAN single point with band energies (32 atoms, 96 k-points, bands at 110 k-points): 55 s on 16 vCPUs (AMD EPYC).", "Together these used 2.9 vCPU-hours."]}}